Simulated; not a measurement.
{"formula": "Ba2GaBiSb", "space_group": "Pmmn", "property": "Mössbauer parameters", "of": {"nucleus": "121Sb"}, "method": {"name": "r²SCAN+rVV10", "program": "dft", "known_error": "In our tests its isomer shifts missed 16 measured ones by 0.5 mm/s on average, and its quadrupole couplings missed 83 measured ones of various elements, three of them Sb's, by 10% in the median."}, "notes": ["The parameters are for atoms at rest. Velocities are for the γ ray of 37.13 keV. The coupling is eQVzz, for the ground level's tabulated quadrupole moment Q of −543 mb (Stone, IAEA, INDC(NDS)-0833, 2021).", "The isomer shift is against InSb, from the density at the nucleus by a straight line that is fitted to the measured shifts of 16 sites. In our tests that line put InSb itself at +0.47 mm/s, and not at zero. How well it ranks similar crystals hasn't been tested.", "Spin–orbit coupling is left out, which can move the gradients at and beside Bi and Sb. In our tests it moved some heavy elements' by next to nothing, and Bi's in Bi₂Se₃ by over half."], "values": {"sites": {"Sb": {"isomer_shift_mm_per_s": 0.8, "quadrupole_coupling_mm_per_s": -9.21, "Vzz_1e21_V_per_m2": 21.0, "asymmetry": 0.54, "Vzz_axis": "along c (towards a neighbouring Ga)"}}}, "structure": {"origin_choice": 2, "cell": {"a": 5.051, "b": 9.007, "c": 8.312}, "sites": [["Ba", "4e", 0.25, 0.0017, 0.2318], ["Ga", "2a", 0.25, 0.25, 0.5779], ["Bi", "2b", 0.25, 0.75, 0.5734], ["Sb", "2a", 0.25, 0.25, 0.8942]], "relaxed_in": "r²SCAN+rVV10", "starting_structure": "a calculated one from the Alexandria database"}, "ground_state": {"method": "r²SCAN+rVV10", "program": "dft", "energy_above_hull_meV_per_atom": 66, "magnetic_order": "none"}, "notes_on_the_results": {"notes": ["By Löwdin's projections, Sb's valence shell holds 1.51 s and 3.84 p electrons, of which the p orbital along the axis of Vzz holds 1.10 electrons, and the two across it 1.37 each on average. These counts move charge from anions to cations, so they compare only between sites with like neighbours, and to about 0.03 electron. In our tests such counts followed large changes of a gradient, but not always those of about 10%. In a few test crystals an s electron was worth about −19 mm/s of shift, and a p electron +1.", "The remaining notes are on the crystal's structure and ground state.", "The crystal's relaxation began in space group P2_1/m with 10 atoms in the primitive cell, and ended within 0.03 Å of the higher symmetry of space group Pmmn."]}, "run_times": {"this_property": ["r²SCAN+rVV10 single point with electric field gradients, 2 runs (10 atoms): 30 s (504 k-points) and 46 s (1,078 k-points) on 16 vCPUs (AMD EPYC).", "r²SCAN+rVV10 single point (10 atoms, 224 k-points): 23 s on 16 vCPUs (AMD EPYC).", "Together these used 26 vCPU-minutes."]}}